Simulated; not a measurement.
{"material": "amorphous Sc₀.₆Ta₀.₄O₁.₉ on GaN", "family": "amorphous insulators on GaN and silicon carbide", "design": {"channel": "GaN", "host": "Sc", "guest": "Ta", "share": 0.4, "nitrogen": 0}, "what": "one cell of amorphous Sc₀.₆Ta₀.₄O₁.₉", "formula": "Sc22Ta14O68", "method": "Quenched from the melt with the learned potential PET-MAD, which also gave the vibrations, and relaxed with its cell in r²SCAN (our DFT code). The gap with vibrations is from one snapshot, so its difference from the gap at rest is noisy. A gap is at Γ. It passes over one filled level for every 20 anions, and up to as many empty ones that are spread over fewer than ten atoms. The optical permittivity is from r²SCAN in VASP.", "check_against_measurements": {"summary": "Barriers for holes were compared with 18 photoemission values from three groups, mostly of simple oxides on GaN. A change of insulator within one group's values was 0.63 eV off, against 1.03 eV for predicting no change, but among the metal oxides alone it was hardly better than predicting no change. Barriers for electrons failed the same check (1.6 eV off, no better than no change), and oxynitrides, the interface's own dipole and the other properties are unchecked.", "properties": {"barrier for holes": {"bar": "missed, with an error in a change of 0.63 eV, where 0.5 was allowed and predicting no change gives 1.03", "least_change_taken_as_resolved": "0.65 eV"}}, "failed": {"barrier for electrons": "an error in a change of 1.63 eV, against a bar of 0.50 and 1.60 for predicting no change"}}, "known_limit": "Against 12 measured cases on GaN and SiC, ten of this method's conduction edges were within about 0.8 eV, as often high as low. MgO's was about 3 eV too low, and that of an oxide of Al and Ti 1.5 eV too high. So a change in the barrier for electrons between insulators was no better than predicting none.", "caveats": ["By our own rule, a cell is partly crystallised if its cations' strongest Bragg peak is over half a perfect crystal's. Glassy ones have 0.15 to 0.4 of it, and some lie between.", "The hybrid's gaps of these glasses can miss those of real films by about 2 eV either way. Silica's is 9.9 eV against a measured 8.9 (Afanas'ev and Stesmans, 2000), and MgO's barriers on GaN are 2.3 eV for holes and 0.1 for electrons, against a measured 1.2 and 2.8 (Supardan and colleagues, 2019)."], "quench_ps": 14.1, "partly_crystallised": false, "density_g_cm3": 5.401, "optical_permittivity_zz": 3.969, "gap_ev": {"r2scan": 4.042, "hse06": 5.158, "dielectric_dependent_pbe0": 5.943, "dielectric_dependent_pbe0_with_vibrations": 5.617}, "cations": {"Sc": {"anions_around": 5.955, "median_bond_angstrom": 2.11}, "Ta": {"anions_around": 5.571, "median_bond_angstrom": 1.956}}, "largest_force_left_ev_angstrom": 0.048, "structure_from_learned_potential": {"lattice_angstrom": [[11.245, 0.0, 0.0], [0.0, 11.245, 0.0], [0.0, 0.0, 11.245]], "sites_fractional": [["O", 0.6481, 0.7453, 0.801], ["O", 0.8895, 0.4552, 0.35], ["O", 0.9631, 0.6337, 0.5283], ["O", 0.131, 0.4769, 0.5351], ["O", 0.1247, 0.1954, 0.5065], ["O", 0.2065, 0.5441, 0.2772], ["Ta", 0.2309, 0.7425, 0.864], ["Ta", 0.865, 0.7469, 0.4432], ["Sc", 0.5902, 0.6054, 0.4775], ["O", 0.4041, 0.2686, 0.1965], ["Sc", 0.5136, 0.1431, 0.2765], ["O", 0.187, 0.7059, 0.4533], ["O", 0.6756, 0.1887, 0.3584], ["Ta", 0.765, 0.2343, 0.0701], ["Ta", 0.3897, 0.2825, 0.7952], ["O", 0.2035, 0.3436, 0.8663], ["Sc", 0.347, 0.8218, 0.4913], ["O", 0.3103, 0.3858, 0.3878], ["O", 0.846, 0.7494, 0.9654], ["O", 0.2006, 0.8814, 0.5835], ["Sc", 0.863, 0.3709, 0.7799], ["Sc", 0.4221, 0.5425, 0.712], ["Sc", 0.8945, 0.8072, 0.1508], ["O", 0.8989, 0.7172, 0.7425], ["O", 0.7379, 0.6947, 0.5564], ["O", 0.8396, 0.2079, 0.7011], ["Sc", 0.9431, 0.462, 0.5185], ["O", 0.7152, 0.8389, 0.151], ["O", 0.5525, 0.0254, 0.7917], ["O", 0.6412, 0.4761, 0.3712], ["Sc", 0.1005, 0.8573, 0.3436], ["O", 0.3882, 0.6906, 0.8076], ["O", 0.3924, 0.1781, 0.9334], ["O", 0.1845, 0.6293, 0.7318], ["Ta", 0.7375, 0.0604, 0.4333], ["O", 0.3023, 0.8978, 0.8469], ["Sc", 0.0789, 0.7505, 0.6158], ["O", 0.4764, 0.7759, 0.1919], ["O", 0.3054, 0.7389, 0.0286], ["Sc", 0.1455, 0.4467, 0.7263], ["O", 0.7646, 0.8895, 0.3926], ["O", 0.7311, 0.3819, 0.1473], ["O", 0.4519, 0.5282, 0.2297], ["Ta", 0.7635, 0.5047, 0.2592], ["Sc", 0.2928, 0.251, 0.5182], ["Sc", 0.9166, 0.5738, 0.9713], ["Sc", 0.2199, 0.9915, 0.7137], ["O", 0.5882, 0.56, 0.6579], ["O", 0.3894, 0.5948, 0.5243], ["O", 0.6243, 0.1537, 0.1271], ["Ta", 0.2464, 0.5482, 0.4442], ["O", 0.0591, 0.0735, 0.7157], ["Sc", 0.4827, 0.0834, 0.6166], ["Ta", 0.992, 0.1714, 0.6066], ["O", 0.0117, 0.4592, 0.8495], ["O", 0.5671, 0.6138, 0.0147], ["O", 0.3136, 0.3858, 0.6585], ["O", 0.9761, 0.857, 0.5021], ["O", 0.8289, 0.6062, 0.1325], ["O", 0.1972, 0.3276, 0.1257], ["O", 0.6643, 0.0572, 0.5793], ["O", 0.0984, 0.1759, 0.0011], ["Ta", 0.3201, 0.411, 0.2139], ["Sc", 0.1544, 0.6269, 0.1155], ["O", 0.3141, 0.1468, 0.6802], ["O", 0.0394, 0.4855, 0.0771], ["O", 0.5186, 0.7634, 0.4227], ["O", 0.9753, 0.9202, 0.0068], ["O", 0.4292, 0.911, 0.6257], ["Sc", 0.4892, 0.8568, 0.7946], ["Ta", 0.9362, 0.849, 0.8562], ["O", 0.4255, 0.1548, 0.4552], ["O", 0.833, 0.9577, 0.7966], ["O", 0.0072, 0.34, 0.6534], ["O", 0.0857, 0.6878, 0.9546], ["O", 0.7034, 0.1667, 0.9229], ["O", 0.0961, 0.8448, 0.7843], ["Ta", 0.7416, 0.6252, 0.7211], ["O", 0.952, 0.7208, 0.3035], ["O", 0.4417, 0.4298, 0.8463], ["Sc", 0.5373, 0.0664, 0.9862], ["O", 0.5814, 0.9832, 0.3335], ["Ta", 0.6162, 0.8243, 0.2952], ["O", 0.8159, 0.4786, 0.64], ["O", 0.5255, 0.2402, 0.714], ["O", 0.2889, 0.9027, 0.3488], ["O", 0.8777, 0.1534, 0.1514], ["O", 0.4207, 0.0404, 0.1329], ["Sc", 0.7184, 0.0917, 0.7624], ["Sc", 0.2844, 0.163, 0.0831], ["Ta", 0.4341, 0.6351, 0.1003], ["Sc", 0.6642, 0.761, 0.9873], ["O", 0.7782, 0.5259, 0.8581], ["Sc", 0.0225, 0.0507, 0.1155], ["O", 0.973, 0.9399, 0.2461], ["O", 0.3035, 0.5208, 0.0682], ["O", 0.7174, 0.6787, 0.3309], ["O", 0.8976, 0.3097, 0.9634], ["O", 0.5446, 0.8852, 0.9685], ["Sc", 0.3093, 0.8963, 0.1746], ["O", 0.1563, 0.782, 0.195], ["Ta", 0.0763, 0.3427, 0.9834], ["O", 0.1934, 0.0308, 0.1568], ["O", 0.8911, 0.1075, 0.4818]]}, "structure_after_r2scan": {"lattice_angstrom": [[11.117, 0.037, -0.005], [0.037, 11.417, -0.155], [-0.005, -0.155, 11.17]], "sites_fractional": [["O", 0.6515, 0.7485, 0.8011], ["O", 0.8885, 0.4559, 0.3423], ["O", 0.9612, 0.6287, 0.5232], ["O", 0.1299, 0.4758, 0.5331], ["O", 0.1241, 0.1982, 0.5001], ["O", 0.2243, 0.5554, 0.2742], ["Ta", 0.2325, 0.744, 0.8638], ["Ta", 0.8619, 0.7401, 0.4423], ["Sc", 0.5865, 0.6065, 0.4794], ["O", 0.4097, 0.2689, 0.1964], ["Sc", 0.5148, 0.1411, 0.278], ["O", 0.1847, 0.7033, 0.4548], ["O", 0.6785, 0.1825, 0.3607], ["Ta", 0.7624, 0.2337, 0.0706], ["Ta", 0.3879, 0.2829, 0.7965], ["O", 0.2008, 0.3401, 0.8625], ["Sc", 0.3427, 0.8215, 0.4914], ["O", 0.309, 0.3882, 0.3832], ["O", 0.8507, 0.7493, 0.9713], ["O", 0.1907, 0.8805, 0.5791], ["Sc", 0.8611, 0.3719, 0.7778], ["Sc", 0.4209, 0.5406, 0.7152], ["Sc", 0.9032, 0.817, 0.1528], ["O", 0.9023, 0.7146, 0.7433], ["O", 0.7355, 0.6932, 0.5581], ["O", 0.8426, 0.206, 0.7033], ["Sc", 0.9422, 0.4579, 0.513], ["O", 0.7182, 0.8369, 0.1564], ["O", 0.5549, 0.0238, 0.7903], ["O", 0.639, 0.4733, 0.3789], ["Sc", 0.0974, 0.8568, 0.3491], ["O", 0.3916, 0.6939, 0.8059], ["O", 0.3917, 0.1815, 0.9341], ["O", 0.1862, 0.6275, 0.7313], ["Ta", 0.7396, 0.0547, 0.432], ["O", 0.3033, 0.8979, 0.8512], ["Sc", 0.0746, 0.7466, 0.6169], ["O", 0.4771, 0.7721, 0.1913], ["O", 0.3061, 0.7382, 0.0301], ["Sc", 0.1429, 0.4462, 0.7253], ["O", 0.7601, 0.8817, 0.3991], ["O", 0.7167, 0.3767, 0.1483], ["O", 0.4688, 0.522, 0.2162], ["Ta", 0.755, 0.5012, 0.2584], ["Sc", 0.2922, 0.254, 0.5149], ["Sc", 0.9127, 0.5728, 0.9751], ["Sc", 0.2291, 0.9887, 0.7099], ["O", 0.5877, 0.5603, 0.6604], ["O", 0.3899, 0.5926, 0.5261], ["O", 0.6261, 0.1478, 0.1274], ["Ta", 0.2469, 0.548, 0.4448], ["O", 0.0673, 0.0753, 0.7113], ["Sc", 0.4826, 0.0863, 0.6169], ["Ta", 0.9952, 0.1706, 0.6059], ["O", 0.01, 0.4587, 0.8507], ["O", 0.5677, 0.6184, 0.0001], ["O", 0.3138, 0.3847, 0.6577], ["O", 0.9698, 0.8504, 0.5062], ["O", 0.8148, 0.5944, 0.1284], ["O", 0.202, 0.3336, 0.1247], ["O", 0.6659, 0.0563, 0.579], ["O", 0.0982, 0.181, 0.0081], ["Ta", 0.3296, 0.4135, 0.2095], ["Sc", 0.1569, 0.6307, 0.1149], ["O", 0.3137, 0.1508, 0.6787], ["O", 0.0434, 0.49, 0.0776], ["O", 0.5151, 0.7656, 0.427], ["O", 0.9782, 0.9246, 0.0104], ["O", 0.4139, 0.9204, 0.63], ["Sc", 0.4914, 0.8584, 0.7955], ["Ta", 0.9392, 0.8458, 0.8603], ["O", 0.4267, 0.1562, 0.4537], ["O", 0.8356, 0.953, 0.8009], ["O", 0.006, 0.3397, 0.6509], ["O", 0.0872, 0.6894, 0.9528], ["O", 0.7032, 0.167, 0.9212], ["O", 0.0984, 0.8438, 0.7849], ["Ta", 0.7422, 0.6248, 0.7213], ["O", 0.9504, 0.7232, 0.299], ["O", 0.4392, 0.4304, 0.8482], ["Sc", 0.5369, 0.0675, 0.9846], ["O", 0.5807, 0.9812, 0.3333], ["Ta", 0.6143, 0.8224, 0.2979], ["O", 0.8173, 0.4784, 0.6382], ["O", 0.5268, 0.2385, 0.7173], ["O", 0.2854, 0.897, 0.3474], ["O", 0.8781, 0.1608, 0.1544], ["O", 0.4191, 0.0408, 0.1318], ["Sc", 0.7234, 0.0872, 0.7619], ["Sc", 0.284, 0.1653, 0.0862], ["Ta", 0.4386, 0.6326, 0.0949], ["Sc", 0.6659, 0.7648, 0.9898], ["O", 0.7769, 0.5282, 0.8571], ["Sc", 0.0225, 0.0564, 0.1219], ["O", 0.9706, 0.9485, 0.254], ["O", 0.3068, 0.5216, 0.0635], ["O", 0.7115, 0.6735, 0.3312], ["O", 0.8967, 0.3142, 0.9662], ["O", 0.546, 0.8884, 0.9686], ["Sc", 0.3058, 0.8985, 0.1714], ["O", 0.1442, 0.7898, 0.1888], ["Ta", 0.0761, 0.3448, 0.9846], ["O", 0.194, 0.036, 0.1617], ["O", 0.8944, 0.0999, 0.4835]]}, "run_times": ["r²SCAN and HSE06 on the channel's crystal in our DFT code (4 atoms): 11 s on 16 vCPUs (Intel Xeon).", "melt, quench and vibrations of the glass with PET-MAD, 6 runs (104 atoms): 848 to 2,731 s each on 4 vCPUs (AMD EPYC, Intel Xeon).", "r²SCAN relaxation of the glass in our DFT code, 6 runs (104 atoms): 116 to 658 s each on 16 vCPUs (AMD EPYC, Intel Xeon).", "levels of the glass in our DFT code, once with HSE06 and twice with dielectric-dependent PBE0, 6 runs (104 atoms): 251 to 586 s each on 16 vCPUs (AMD EPYC, Intel Xeon).", "melt and quench of the insulator on the channel with PET-MAD, 10 runs (287 atoms): 589 to 1,990 s each on 16 vCPUs (AMD EPYC, Intel Xeon).", "r²SCAN relaxation of the stack in our DFT code, 10 runs (377 atoms): 336 to 905 s each on 16 vCPUs (AMD EPYC, Intel Xeon)."]}